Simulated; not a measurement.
{"formula": "K2PaNpSe4", "space_group": "P2/m", "property": "relaxed structure and formation energy", "method": {"name": "r²SCAN+rVV10", "program": "dft", "known_error": "On compounds of Pa to Cm in our tests, with or without rVV10, it missed over 50 measured formation enthalpies by 0.07 to 0.08 eV per atom and 147 volumes by 2.2% on average."}, "notes": ["A learned potential took the relaxation's first steps, and DFT finished it. No distortion of lower symmetry was looked for, except any that an order of spins or orbitals brings, so the crystal may be unstable against one.", "The values with spin–orbit coupling rest on a further run, with no atom moved and the spins started along c. All the others leave it out. With Pa to Cm we haven't tested the coupling's effect on the formation energy against measurement, and it can differ much between functionals and between programs.", "The hull is built from a list of measured and predicted phases of these elements, in the same method. Most of those were relaxed by a learned potential and then loosely by DFT, which in a few left the potential's cell as it was.", "In our tests the cohesive energies of Th to Cm missed by up to 1 eV per atom.", "The states at the Fermi level are averaged over about 0.1 eV.", "A label such as K1 counts that element's sites, in the structure's order.", "The formation energy is relative to bcc K, tetragonal Pa, α-Np and trigonal Se.", "Our list of phases has no other structure of this formula, so none was compared.", "Few compounds of Pa have been made, so a missing competing phase is likelier than usual.", "A partly filled 5f shell has several states in r²SCAN, and a calculation can end in one that is up to 0.1 eV per atom above the lowest, with another gap and another ranking of the magnetic orders.", "The moments on protactinium and neptunium are the spins alone, without the orbital moment, which opposes the spin and is usually as large or larger. The real moments on protactinium and neptunium, and their order, may be quite different, or they may vanish.", "Protactinium and neptunium have no stable isotopes, so this crystal is radioactive.", "r²SCAN puts the filled 5f levels of protactinium and neptunium too high and the empty ones too low, which can close a gap, and then makes its magnetic order unreliable.", "r²SCAN+rVV10 can give a metal moments that are too large, or that the real one lacks, and can choose the wrong order."], "structure": {"cell": {"a": 7.361, "b": 4.19, "c": 8.021, "beta": 107.27}, "sites": [["K", "1a", 0, 0, 0], ["K", "1e", 0.5, 0.5, 0], ["Pa", "1f", 0, 0.5, 0.5], ["Np", "1g", 0.5, 0, 0.5], ["Se", "2m", 0.2362, 0, 0.7149], ["Se", "2n", 0.2561, 0.5, 0.285]], "relaxed_in": "r²SCAN+rVV10", "before_relaxation": {"source": "a calculated one from the Alexandria database", "space_group": "P2/m", "cell": {"a": 7.284, "b": 4.201, "c": 8.154, "beta": 107.21}, "sites": [["K", "1a", 0, 0, 0], ["K", "1e", 0.5, 0.5, 0], ["Pa", "1f", 0, 0.5, 0.5], ["Np", "1g", 0.5, 0, 0.5], ["Se", "2m", 0.2332, 0, 0.7105], ["Se", "2n", 0.2589, 0.5, 0.2907]]}}, "values": {"formation_energy_eV_per_atom": -1.677, "energy_above_hull_meV_per_atom": 19, "cohesive_energy_eV_per_atom": 4.73, "band_gap_eV": 0.0, "states_at_fermi_level_per_eV_per_atom": 0.32, "unenhanced_sommerfeld_coefficient_mJ_per_K2_per_mol_of_atoms": 0.76, "density_g_per_cm3": 6.06, "volume_Å3_per_atom": 29.53, "magnetic_order": "ferromagnetic", "kind_of_order_is_decided_in_this_method": true, "net_moment_μB_per_formula_unit": 6.0, "formation_energy_with_spin_orbit_eV_per_atom": -1.65, "band_gap_with_spin_orbit_eV": 0.0, "states_at_fermi_level_with_spin_orbit_per_eV_per_atom": 0.45, "dimensions_of_bonding": 3, "is_polar": false, "nearest_neighbours_Å": {"Pa–Se": 2.91, "Np–Se": 2.95, "K–Se": 3.26}, "neighbours": {"K1": "6 Se at 3.26 Å [KSe₆ octahedron, angles 80 to 100°]", "K2": "6 Se (4 at 3.28 and 2 at 3.30 Å) [KSe₆ octahedron, angles 79 to 101°]", "Pa": "6 Se (2 at 2.91 and 4 at 2.93 Å) [PaSe₆ octahedron]", "Np": "6 Se (2 at 2.95 and 4 at 2.96 Å) [NpSe₆ octahedron]", "Se1": "2 Pa at 2.93 Å, 1 Np at 2.95 Å and 3 K (1 at 3.26 and 2 at 3.28 Å)", "Se2": "1 Pa at 2.91 Å, 2 Np at 2.96 Å and 3 K (2 at 3.26 and 1 at 3.30 Å)"}, "lowest_mixture_of_other_formulas": [{"formula": "KNpSe2", "space_group": "R-3m", "share_of_atoms": 0.5, "formation_energy_eV_per_atom": -1.807, "structure_is_from": "Alexandria"}, {"formula": "K2PaSe3", "space_group": "C2/m", "share_of_atoms": 0.375, "formation_energy_eV_per_atom": -1.662, "structure_is_from": "Alexandria"}, {"formula": "PaSe", "space_group": "C2/m", "share_of_atoms": 0.125, "formation_energy_eV_per_atom": -1.358, "structure_is_by_analogy": true}], "energy_above_that_mixture_meV_per_atom": 19}, "notes_on_the_results": {"notes": ["Through its 6 Se, Pa shares edges with 2 Pa and 4 Np. Through its 6 Se, Np shares edges with 4 Pa and 2 Np. That count leaves out K."]}, "run_times": {"relaxation_and_ground_state": ["The learned potential PET-OMat, first guess at the structure, which DFT may not use (8 atoms): 8 s on 4 vCPUs (AMD EPYC).", "r²SCAN+rVV10 single point (8 atoms, 36 k-points, spin-polarised): 1.9 min on 4 vCPUs (Intel Xeon).", "r²SCAN+rVV10 single point, 21 runs (spin-polarised): from 34 s (8 atoms, 210 k-points, light settings) to 38 min (16 atoms, 120 k-points, light settings) on 16 vCPUs, summing to 2.6 h.", "r²SCAN+rVV10 relaxation, 2 runs (spin-polarised): 8.2 min (8 atoms, 168 k-points, 6 steps) and 8.6 min (16 atoms, 80 k-points, 4 steps) on 16 vCPUs (Intel Xeon).", "r²SCAN+rVV10 single point with band energies, 3 runs (8 atoms, 384 k-points, spin-polarised): from 1.9 min (bands at 21 k-points) to 3.5 min (bands at 272 k-points) on 16 vCPUs (Intel Xeon), summing to 7.4 min.", "r²SCAN+rVV10 single point with density of states (8 atoms, 80 k-points, 640-point k-mesh for the density of states, spin-polarised): 56 s on 16 vCPUs (Intel Xeon).", "r²SCAN+rVV10+SOC single point with density of states (8 atoms, 80 k-points, 640-point k-mesh for the density of states): 10 min on 16 vCPUs (Intel Xeon).", "Together these used 51 vCPU-hours."]}}